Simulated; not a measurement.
{"molecule": "BuPO3H2", "what": "The cross section and rate for the ionisation of butylphosphonic acid by electrons, with its polarisability, in the gas", "formula": "C4H11O3P", "smiles": "CCCCP(O)(O)=O", "about": "Each species is calculated as one molecule in vacuum, in its lowest form found. Molecules are chosen to fill series, and some have never been made.", "series": ["The ions of the phosphonic acids RPO(OH)2, in the gas"], "method": {"structure": "The lowest form found of the neutral, a singlet, from starts that the learned potential OrbMol-v2 proposed. It was relaxed in ωB97X-D3(BJ), in PySCF.", "cross_section": "The binary-encounter-Bethe (BEB) model of Kim and Rudd (Phys. Rev. A 50, 3954), a formula with no fitted constant, on the binding and kinetic energies of Hartree–Fock orbitals from PySCF 2.15.1. Those are in def2-TZVP. The level with the largest share (91%) of the orbital that ωB97X-D3(BJ)'s ion lacks is moved to ωB97M-V's vertical ionisation energy, as is any that lies above that, and the others keep Hartree–Fock's energies, which are often too deep. The rates depend strongly on those levels, so they're rougher than the peak. It's the total over all the ions that a collision gives, but leaves out excitation followed by autoionisation. Orbitals of like energies are listed together. Atoms beyond Ne have that basis uncontracted, and SBKJC core potentials, after Huo and Kim (Chem. Phys. Lett. 319, 576). Ionisation from those cores is left out.", "on_G₀W₀'s_levels": "The same sum, on ωB97X-D3(BJ)'s orbitals in that basis, with their binding energies from PySCF's G₀W₀ (density-fitted, by analytic continuation), and with no level moved. Each estimates a band of the photoelectron spectrum, without spin–orbit coupling, though beyond about 20 eV a real band often breaks up into satellites. Levels that DFT puts deeper than 40 eV only keep DFT's energies, and are marked so. A level's make-up is Löwdin's, in the free atoms' orbitals.", "dipole_and_polarisability": "ωB97M-V without its VV10 term, in PySCF, with all electrons in x2c-TZVPPall and diffuse functions. The polarisability is the electronic part alone, from the dipole in small static fields."}, "checks_against_measurements": ["On 13 measured peak cross sections of main-group molecules (etchants, CO2 and halides of Si, Ga, Ge and Sn), BEB on Hartree–Fock's levels is off by a mean of 1.54 Å² (20.6%), and it misses the limits that were set beforehand (20% in values, 50% in their differences, and 85% of those with the right sign). Its mean signed error is -9.8%, and its largest is 3.71 Å². Its differences between related molecules are 38% off, and 10 of the 11 that are clearly not zero have the right sign. On those 13, BEB on G₀W₀'s levels is off by 22.7%, and misses the limits too. On 7 more (alcohols, oxides of nitrogen and C2H2), which are too few to judge, the two are off by 12.5% and 20.6%, or 16.1% and 19.5% with a rough value for SiMe4.", "The rates, and the cross sections away from the peak, aren't checked.", "On 240 measured photoelectron bands up to 20 eV, of 50 small closed-shell molecules with no metal (matched in order), G₀W₀ is off by a mean of 0.24 eV (1.6%) and at most 1.0 eV, which passes the limit of 3% that was set beforehand. On 58 measured first bands of closed shells, many with heavy atoms, G₀W₀ is off by a mean of 0.15 eV (1.3%) and at most 0.5 eV, which passes the limit of 3% that was set beforehand. Radicals' aren't checked.", "On 16 measured polarisabilities (of hydrides, halides, three metallocenes and OsO4), ωB97M-V is off by a mean of 0.31 Å³ (3.6%), which passes the limit of 6% that was set beforehand, as do its trends. Its mean signed error is -2.2%, and its largest is 0.93 Å³. Its differences between related molecules are 11% off, and 23 of the 23 that are clearly not zero have the right sign."], "vertical_ionisation_energy_eV": {"ωB97M-V": 10.68, "PBE0-D3(BJ)": 10.33, "r²SCAN-D4": 10.0, "B2GP-PLYP-D3(BJ)": 10.84, "CCSD(T)": 10.87}, "Hartree–Fock_orbitals_[binding_eV,kinetic_eV,electrons]": [[12.1, 49.2, 2, "moved to the ionisation energy"], [12.5, 58.7, 2], [12.9, 30.4, 2], [13.0, 41.0, 2], [13.2, 35.9, 2], [13.9, 30.2, 2], [14.2, 46.1, 2], [14.7, 53.0, 2], [15.0, 53.2, 2], [15.2, 46.2, 2], [16.1, 29.5, 4], [17.1, 54.8, 2], [17.6, 39.3, 2], [17.7, 29.3, 2], [18.4, 50.5, 2], [20.0, 50.1, 2], [21.7, 33.9, 2], [22.3, 41.0, 2], [24.5, 36.0, 2], [27.4, 35.0, 2], [29.6, 34.5, 2], [35.2, 71.3, 2], [37.6, 72.7, 2], [38.9, 62.7, 2], [305.6, 435.9, 8], [559.6, 794.4, 6]], "BEB_cross_section_Å²": {"12 eV": 0.114, "15 eV": 1.02, "20 eV": 4.25, "30 eV": 9.93, "50 eV": 15.3, "70 eV": 16.9, "100 eV": 17.0, "200 eV": 14.1, "500 eV": 8.5, "1000 eV": 5.22}, "its_peak": {"eV": 85, "Å²": 17.1}, "BEB_rate_coefficient_for_Maxwellian_electrons_m³_per_s": {"kT = 2 eV": {"value": 1.6e-16, "with_the_methods'_highest_and_lowest_ionisation_energies": [1.5e-16, 1.9e-16]}, "kT = 3 eV": {"value": 1.7e-15, "with_the_methods'_highest_and_lowest_ionisation_energies": [1.7e-15, 1.9e-15]}, "kT = 5 eV": {"value": 1.5e-14, "with_the_methods'_highest_and_lowest_ionisation_energies": [1.5e-14, 1.6e-14]}, "kT = 10 eV": {"value": 9.6e-14, "with_the_methods'_highest_and_lowest_ionisation_energies": [9.5e-14, 9.8e-14]}}, "on_G₀W₀'s_levels": {"G₀W₀_levels_[binding_eV,kinetic_eV,electrons,make-up]": [[11.0, 55.4, 2, "73% O 2p"], [11.2, 62.2, 2, "94% O 2p"], [12.1, 36.3, 4, "50% C 2p, 32% H 1s"], [12.4, 37.4, 2, "62% C 2p, 24% H 1s"], [12.7, 57.7, 2, "76% O 2p"], [13.1, 36.9, 2, "45% C 2p, 33% H 1s"], [13.4, 49.4, 4, "57% O 2p, 24% C 2p"], [14.0, 39.1, 2, "55% C 2p, 24% O 2p"], [15.0, 31.0, 2, "55% C 2p, 28% H 1s"], [15.1, 38.9, 2, "48% C 2p, 30% O 2p"], [15.3, 45.3, 2, "48% O 2p, 28% C 2p"], [16.0, 41.6, 2, "47% O 2p, 24% C 2p"], [16.3, 42.7, 2, "39% O 2p, 30% C 2p"], [16.7, 31.4, 2, "51% C 2p, 20% H 1s"], [18.6, 50.8, 2, "68% O 2p"], [19.7, 33.5, 2, "32% H 1s, 32% C 2p"], [20.4, 42.3, 2, "34% O 2p, 23% H 1s"], [21.9, 37.4, 2, "31% C 2s, 22% H 1s"], [24.1, 36.0, 2, "50% C 2s, 22% H 1s"], [25.7, 35.4, 2, "63% C 2s, 22% H 1s"], [29.9, 71.8, 2, "71% O 2s"], [32.4, 73.2, 2, "73% O 2s"], [33.5, 61.2, 2, "63% O 2s"], [279.7, 435.5, 8, "99% C 1s", "DFT's"], [523.0, 793.8, 6, "100% O 1s", "DFT's"]], "BEB_cross_section_Å²": {"12 eV": 0.127, "15 eV": 1.65, "20 eV": 5.66, "30 eV": 12.0, "50 eV": 17.8, "70 eV": 19.3, "100 eV": 19.2, "200 eV": 15.7, "500 eV": 9.44, "1000 eV": 5.77}, "its_peak": {"eV": 82, "Å²": 19.5}, "BEB_rate_coefficient_for_Maxwellian_electrons_m³_per_s": {"kT = 2 eV": 2.3e-16, "kT = 3 eV": 2.5e-15, "kT = 5 eV": 2e-14, "kT = 10 eV": 1.2e-13}, "agreement": "Its first level, at 10.99 eV, is 3% above ωB97M-V's vertical ionisation energy. Its peak is 14% above that on Hartree–Fock's levels, and its rate at kT = 3 eV is 40% above theirs."}, "in_ωB97M-V": {"dipole_moment_D": 1.51, "mean_polarisability_Å³": 12.5}, "atoms_in_ωB97X-D3(BJ)_Å": "C 0.000 0.000 0.000; C -1.279 -0.798 0.245; C -2.512 -0.150 -0.386; C -3.792 -0.953 -0.141; P -5.238 -0.158 -0.829; O -4.993 -0.264 -2.412; O -6.390 -1.228 -0.521; O -5.560 1.206 -0.389; H -0.081 1.017 0.417; H 0.873 -0.484 0.464; H 0.205 0.099 -1.079; H -1.163 -1.822 -0.154; H -1.445 -0.912 1.331; H -2.643 0.870 0.015; H -2.354 -0.038 -1.472; H -3.987 -1.072 0.937; H -3.726 -1.964 -0.575; H -5.244 0.562 -2.847; H -7.231 -0.785 -0.339", "run_times": ["ωB97X-D3(BJ) relaxations of a neutral species, with its vibrations, and its single points in four functionals and with spin–orbit coupling, and its ions at that structure, its Hartree–Fock orbitals and its dipole in small fields, in PySCF (19 atoms): 779 s on 8 vCPUs (AMD EPYC).", "ωB97X-D3(BJ) single points of a neutral and its cation, with the neutral's Hartree–Fock orbitals and G0W0 levels, in PySCF (19 atoms): 106 s on 8 vCPUs (Intel Xeon)."]}